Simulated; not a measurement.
{"formula": "RaB12H12", "space_group": "P31c", "property": "refractive index and optical absorption", "method": {"name": "r²SCAN by independent particles, moved to HSE06's gap, without excitons, local fields, phonons or spin–orbit coupling", "program": "dft", "known_error": "In our tests on 54 crystals with direct gaps over 1.2 eV, it missed the refractive index measured below the gap by 3% on average, while Abbe numbers were about a quarter too high, and absorption near the edge was often only half the measured."}, "notes": ["The onsets share the error of HSE06's gap. In our tests on 19 crystals other than halides to which it gave over 6 eV, HSE06 missed the measured gap, mostly an edge of absorption, by 0.65 eV on average, and was usually too narrow.", "The remaining notes are on the crystal's structure and ground state.", "Nearly all the compounds of Ra from which the hull is built are copies of like elements' compounds, so a missing competing phase is likelier than usual.", "The gap in r²SCAN is typically 20 to 30% too narrow, by our tests."], "values": {"refractive_index_at_long_wavelengths": 1.74, "electronic_permittivity": 3.02, "refractive_index_at_589_nm": 1.77, "birefringence_at_long_wavelengths": 0.001, "birefringence_at_589_nm": 0.001, "abbe_number": 41, "onset_of_direct_absorption_at_1_per_μm_eV": 7.28, "onset_above_band_gap_eV": 0.51, "onset_of_direct_absorption_at_10_per_μm_eV": 7.42, "direct_absorption_at_589_nm_per_μm": 0, "efficiency_of_an_ideal_solar_cell_0.5_μm_thick_by_direct_absorption_percent": 0.0}, "structure": {"cell": {"a": 7.45, "c": 11.979}, "sites": [["Ra", "2b", "1/3", "2/3", -0.0023], ["B", "6c", 0.0918, 0.4714, 0.3478], ["B", "6c", 0.1372, 0.713, 0.4014], ["B", "6c", 0.184, 0.5452, 0.4865], ["B", "6c", 0.2123, 0.6956, 0.2628], ["H", "6c", 0.0002, 0.748, 0.9205], ["H", "6c", 0.081, 0.4595, 0.567], ["H", "6c", 0.0781, 0.4103, 0.8257], ["H", "6c", 0.1242, 0.717, 0.1847]], "relaxed_in": "r²SCAN", "starting_structure": "a guess, made by putting other elements into another crystal's structure, with its cell estimated from like compounds, by learned potentials and a fit to DFT's volumes"}, "ground_state": {"method": "r²SCAN", "program": "dft", "energy_above_hull_meV_per_atom": 0, "magnetic_order": "none"}, "notes_on_the_results": {"notes": ["Every transition is moved up by 0.67 eV, which makes the least direct gap 6.80 eV, as in HSE06. The band gap in HSE06 is 6.77 eV, and without phonons nothing is absorbed between the two.", "The transition across r²SCAN's least direct gap, at Γ, is weak: its Kane energy 2|p|²/m is 0.01 eV, as a mean over polarisations (0.02 across c and 0.00 along c). That is summed over the 2 transitions within about 0.03 eV of the lowest. The first transition at that point whose mean Kane energy is 1 eV or more lies 0.69 eV higher.", "Direct absorption that is under 1 per μm, but can still matter in a thick piece, begins at the least direct gap of 6.80 eV.", "The polarisations' onsets lie close together: their spread, from where one reaches 1 per μm to where all do, is 0.04 eV.", "Up to 14 eV, the mean ε₂, smoothed by 0.1 eV, has peaks of 8.1 at 7.8 eV and 4.5 at 10.0 eV."]}, "run_times": {"this_property": ["HSE06 single point with band energies (50 atoms, 12 k-points, bands at 4 k-points): 57 s on 32 vCPUs (Intel Xeon).", "r²SCAN single point with independent-particle optics, 2 runs (50 atoms, 48 k-points): 27 s (1 k-point for the optics, 103 empty bands) and 7.2 min (150 empty bands, k·p interpolation between the k-points) on 16 vCPUs (Intel Xeon).", "Together these used 2.6 vCPU-hours."]}}